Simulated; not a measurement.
{"formula": "BeAl2O4", "space_group": "Pnma", "property": "an insulator's quasiparticle gap, as photoemission measures it", "method": {"name": "G₀W₀, starting from the crystal as relaxed in r²SCAN", "program": "dft", "settings": {"start": "r²SCAN"}, "as_run": ["G₀W₀ from r²SCAN, by the DFT code, on the structure that r²SCAN relaxed in the DFT code, with the screening's full dependence on frequency and without spin–orbit coupling or phonons."], "by_quantity": ["band gap, least direct gap: G₀W₀ from r²SCAN"], "in_general": "One step of many-body perturbation theory corrects a starting functional's band edges for screened exchange and correlation. Excitons, phonons and spin–orbit coupling, which usually lower absorption edges, are left out. Started from r²SCAN it averaged 0.1 eV above 24 simple solids' measured gaps, and started from HSE06 0.3, scattering by 0.2. From r²SCAN, shallow filled d levels left gaps too narrow, by 1.4 eV in CuCl and 0.5 in ZnO, probably partly because our basis is incomplete. The DFT code calculates the quasiparticle levels. Our own scripts extrapolate them in plane waves and k-points, interpolate the corrections onto the crystal's denser bands, and for heavy atoms may estimate spin–orbit coupling from its effect in r²SCAN.", "caveats": ["Leaving out phonons usually makes such a gap too wide, but G₀W₀ itself can fall short here, and the two errors then partly cancel: against measured gaps with the phonons' narrowing removed, G₀W₀ from r²SCAN was 0.3 eV too narrow in MgO and 0.9 in LiF."]}, "notes": ["G₀W₀ from r²SCAN, by the DFT code, on the structure that r²SCAN relaxed in the DFT code, with the screening's full dependence on frequency and without spin–orbit coupling or phonons.", "Leaving out phonons usually makes such a gap too wide, but G₀W₀ itself can fall short here, and the two errors then partly cancel: against measured gaps with the phonons' narrowing removed, G₀W₀ from r²SCAN was 0.3 eV too narrow in MgO and 0.9 in LiF."], "values": {"band_gap_by_G₀W₀_from_r²SCAN_in_eV": 9.98, "least_direct_gap_by_G₀W₀_from_r²SCAN_in_eV": 9.98, "excess_of_the_least_direct_gap_over_the_band_gap_by_G₀W₀_from_r²SCAN_in_eV": 0}, "structure": {"cell": {"a": 9.403, "b": 5.473, "c": 4.422}, "sites": [["Be", "4c", 0.0925, 0.25, 0.4328], ["Al", "4a", 0, 0, 0], ["Al", "4c", 0.2726, 0.25, 0.9949], ["O", "4c", 0.0903, 0.25, 0.7868], ["O", "4c", 0.4333, 0.25, 0.241], ["O", "8d", 0.1632, 0.0157, 0.2568]], "relaxed_in": "r²SCAN", "starting_structure": "a measured one from the Crystallography Open Database"}, "notes_on_the_results": {"notes": ["Band gap by G₀W₀: 9.98 eV, direct, at Γ.", "In r²SCAN, G₀W₀'s two edge states lie 7.35 eV apart. With bare exact exchange in place of r²SCAN's exchange and correlation they would lie 17.4 eV apart, so screening takes back 7.4 eV. The quasiparticles' weights Z are 0.83 at the top and 0.87 at the bottom.", "Convergence: 32 k-points, with the screening and the empty bands cut off at 100 eV, give an unconverged 9.44 eV. Extrapolating the mesh, from 16 and 32 points, changes that by 0.00 eV. Extrapolating the basis, by runs with harder PAW files and cutoffs of up to 260 eV on a coarser mesh, and by a remainder that is fitted to higher cutoffs in small cells, changes it by +0.54 eV. The numerical error is about ±0.09 eV, mostly from the basis."], "on_the_method": {"caveats": ["The numerical error is about ±0.09 eV, mostly from the basis."], "uncertainty_of_the_calculation": {"band gap": "0.09 eV"}}}, "run_times": {"this_calculation": ["G₀W₀@r²SCAN quasiparticle energies with their ground state, 4 runs (28 atoms): from 68 s (4 k-points, 581 bands, 100 eV screening cutoff) to 11 min (4 k-points, 1,195 bands, 165 eV screening cutoff) on 4 vCPUs (Intel Xeon), summing to 20 min.", "G₀W₀@r²SCAN quasiparticle energies with their ground state, 2 runs (28 atoms): 6.5 min (32 k-points, 581 bands, 100 eV screening cutoff) and 7.4 min (4 k-points, 2,266 bands, 260 eV screening cutoff) on 16 vCPUs (AMD EPYC).", "r²SCAN single point with band energies (28 atoms, 48 k-points, bands at 8 k-points): 8 s on 4 vCPUs (Intel Xeon).", "Together these used 5.1 vCPU-hours."]}}